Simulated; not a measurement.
{"formula": "NH4HPO3F", "space_group": "P-1", "property": "effective masses", "method": {"name": "r²SCAN+rVV10 without spin–orbit coupling or phonons, as the bare bands' conductivity masses, averaged over each edge's carriers at 300 K", "program": "The DFT code and BoltzTraP2 26.3.1"}, "notes": ["A carrier's mass is the harmonic mean over directions.", "The distance to the next band is the least at one k-point, among the states within 0.1 eV of the edge.", "Values are capped at 50 mₑ. A heavier mass is only rough, and the interpolation's noise can make it far too light.", "Coordinates of k are in the reciprocal axes of the conventional cell.", "The remaining notes are on the crystal's structure and ground state.", "In a crystal of molecules, the gap in r²SCAN+rVV10 was typically 35 to 45% narrower than by G₀W₀ in our tests."], "caution": "Some of these results are doubtful; see the notes after them.", "structure": {"cell": {"a": 7.297, "b": 7.416, "c": 7.654, "alpha": 84.87, "beta": 84.75, "gamma": 67}, "sites": [["N", "2i", 0.1999, 0.2921, 0.3908], ["N", "2i", 0.2215, 0.7938, 0.0997], ["H", "2i", 0.0664, 0.3005, 0.4559], ["H", "2i", 0.1248, 0.7678, 0.0255], ["H", "2i", 0.1905, 0.2737, 0.2603], ["H", "2i", 0.1933, 0.9425, 0.0904], ["H", "2i", 0.2003, 0.7493, 0.2294], ["H", "2i", 0.2227, 0.4182, 0.406], ["H", "2i", 0.3142, 0.1725, 0.4404], ["H", "2i", 0.3672, 0.7168, 0.0568], ["H", "2i", 0.3775, 0.5454, 0.7883], ["H", "2i", 0.4861, 0.0998, 0.713], ["P", "2i", 0.253, 0.2623, 0.905], ["P", "2i", 0.2837, 0.7688, 0.5616], ["O", "2i", 0.1352, 0.2049, 0.0537], ["O", "2i", 0.1839, 0.6673, 0.4669], ["O", "2i", 0.3463, 0.4034, 0.9366], ["O", "2i", 0.3932, 0.8762, 0.4527], ["O", "2i", 0.4023, 0.074, 0.8174], ["O", "2i", 0.4211, 0.638, 0.7062], ["F", "2i", 0.1015, 0.3678, 0.7571], ["F", "2i", 0.1101, 0.9269, 0.671]], "relaxed_in": "r²SCAN+rVV10", "starting_structure": "a measured one from the Crystallography Open Database"}, "values": {"electron_mass_mₑ": 0.53, "electron_masses_by_direction_mₑ": {"at 15° from [11−1]": 0.51, "at 13° from [1−10]": 0.52, "at 16° from [101]": 0.54}, "electron_density_of_states_mass_mₑ": 0.52, "effective_density_of_conduction_states_at_300_K_per_cm3": 9.4e+18, "conduction_bottom_at": "Γ", "distance_to_the_next_conduction_band_eV": 2.38, "hole_mass_mₑ": 16, "hole_masses_by_direction_mₑ": {"at 3° from [01−1]": 6.0, "at 8° from [111]": 49, "at 24° from the normal to the bc plane": "over 50"}, "hole_density_of_states_mass_mₑ": 15, "effective_density_of_valence_states_at_300_K_per_cm3": 1.5e+21, "valence_top_at": "zone-boundary point k = (0, 0.5, 0)", "distance_to_the_next_valence_band_eV": 0.03}, "ground_state": {"method": "r²SCAN+rVV10", "program": "dft", "energy_above_hull_meV_per_atom": 0, "magnetic_order": "none"}, "notes_on_the_results": {"notes": ["Holes, whose edge lies at the zone-boundary point k = (0, 0.5, 0): 6.01 mₑ at 3° from [01−1], 49.4 at 8° from [111] and 260 at 24° from the normal to the bc plane, with a harmonic mean of 15.7. Their density-of-states mass, with all bands and valleys, is 15.5 mₑ. At the edge's own wavevector, the next band lies 0.23 eV lower. Among the states within 0.1 eV of the edge, that vertical distance falls to about 0.03 eV.", "The remaining notes are on the crystal's structure and ground state.", "Its volume ends 6% smaller than in the measured structure from which it began. The calculation leaves out thermal and zero-point expansion."], "on_the_method": {"known_error": "We have no test on crystals of molecules or on bands as narrow as its holes', whose masses depend strongly on the functional, and whose real carriers often hop as small polarons."}}, "run_times": {"this_property": ["r²SCAN+rVV10 single point with band energies, 5 runs (44 atoms, 24 k-points): from 15 s (bands at 76 k-points) to 33 s (bands at 320 k-points) on 16 vCPUs (AMD EPYC), summing to 1.8 min.", "BoltzTraP2, band interpolation and Boltzmann transport (44 atoms, 7 bands, 561 irreducible k-points): 9 s on 4 vCPUs (AMD EPYC).", "Together these used 29 vCPU-minutes."]}}